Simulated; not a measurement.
{"material": "amorphous As₃₅Ge₁₃Se₅₂", "nominal_atomic_percent": {"As": 35.0, "Ge": 13.0, "Se": 52.0}, "how_its_cells_were_made": "A learned potential (a NEP) cooled 6 melts of about 100 atoms (starting temperature 1200 K) at 0.7 K/ps, under 0.3 GPa, and another, PET-MAD, annealed them. VASP, in r²SCAN+rVV10 without spin, then relaxed each glass's atoms and volume at 0 K. The melts were cooled under a load, which was chosen to bring six trial glasses near their measured densities. So fast a quench leaves more disorder than a real glass has, and the composition may really crystallise or unmix.", "cells": 6, "density": {"method": "The volume that VASP's r²SCAN+rVV10 gave after the learned potential's quench.", "known_error": "It was about 4% under the measured density in 32 chalcogenide glasses and films.", "g_per_cm3": 4.34}, "thermal_conductivity": {"method": "Calculated by the harmonic theory of Allen and Feldman, in r²SCAN+rVV10 without spin, by our plane-wave PAW DFT code. That relaxed each cell's atoms again at its volume, to 0.003 eV/Å, and found its force constants by perturbation theory, at 300 eV and Γ. They were interpolated to 4×4×4 wavevectors, with the long-ranged forces of the Born charges. Those forces are left out in cell 4, where the filled and empty levels at that k-point, which may be a defect's, lie within 0.5 eV, and the levels there are smeared by 0.05 eV. A mode's diffusivity sums its couplings to the others by the heat flux, and we gave that sum's delta function a Gaussian's standard deviation of 0.38 to 0.42 meV, which is four spacings of the lower half of the modes. The modes have Bose–Einstein statistics, and the structure is frozen at every temperature. Anharmonicity, the long free paths of sound waves, any electrons' heat and a film's interfaces are left out.", "known_error": "It usually reads low, and it failed its check on changes. For about 35 chalcogenide glasses and films at room temperature, it gave a median of about 0.75 of the measured value, and 0.6 to 1.15 for eight in ten. Most bulk selenides read about 0.7, as did Ge₂Sb₂Te₅, the best-measured film, while one laboratory's films and two Te-rich glasses mostly read high. It followed the changes among bulk Ge–Ga–Se glasses, but among like tellurides it did worse than assuming none. Other temperatures are unchecked, and many such glasses soften or crystallise below 600 K.", "numerical_tests": "In tests on about ten chalcogenide cells, another k-point moved the value at 300 K by up to 4%, and the recommended 500 eV by about 1% at most. Leaving out the Born charges' forces lowered it by 2 to 6%. VASP's force constants, with our own sum, gave 7% more in one cell. Twice the atoms moved GeSe₂'s by −1 ± 3%.", "at_300_k_w_per_m_k": 0.142, "its_standard_error_over_the_cells": 0.006, "by_cell_at_300_k_w_per_m_k": {"1": 0.142, "2": 0.132, "3": 0.161, "4": 0.157, "5": 0.128, "6": 0.129}, "thermal_diffusivity_at_300_k_mm2_per_s": 0.106, "by_temperature_w_per_m_k": {"100 K": 0.127, "150 K": 0.135, "200 K": 0.139, "250 K": 0.141, "300 K": 0.142, "400 K": 0.143, "500 K": 0.143, "600 K": 0.143}}, "minimum_thermal_conductivity": {"method": "Cahill and Pohl's formula, for comparison, with the speeds of sound from Voigt's averages of VASP's r²SCAN+rVV10 elastic constants. For those a learned potential proposed how the ions follow a strain.", "known_error": "It reads high. For about 35 chalcogenides, the value at 300 K was a median 1.3 times the measured one, and 1.1 to 2.1 for eight in ten. Such cells' Young's moduli average about 14% under the measured ones, so the speeds are probably a little low.", "longitudinal_and_transverse_speeds_km_per_s": [2.25, 1.2], "at_300_k_w_per_m_k": 0.27, "at_high_temperature_w_per_m_k": 0.27}, "thermodynamics": {"method": "Our harmonic sums over the same r²SCAN+rVV10 modes of our DFT code, at constant volume.", "known_error": "They weren't checked against measurements. They leave out anharmonicity, expansion, the glass transition and the configurational entropy.", "heat_capacity_j_per_g_k": {"100 K": 0.22, "150 K": 0.266, "200 K": 0.288, "250 K": 0.3, "300 K": 0.307, "400 K": 0.315, "500 K": 0.318, "600 K": 0.32}, "vibrational_entropy_at_300_k_j_per_k_and_mole_of_atoms": 40.4, "zero_point_energy_mev_per_atom": 27.7}, "vibrations": {"method": "Our sums over the same harmonic r²SCAN+rVV10 modes and Allen–Feldman diffusivities of our DFT code, with the cells pooled. A participation ratio is 1 where all atoms share a mode's energy equally.", "known_error": "They weren't checked against measurements. In four cells of various glasses, VASP's wavenumbers agreed within about 5 cm⁻¹ (root mean square). So small a cell describes the lowest band poorly, and overstates a localised mode's participation ratio.", "columns": ["per cent of the modes", "their mean diffusivity in mm²/s", "per cent of the conductivity at 300 K", "their mean participation ratio at Γ", "per cent of the infrared intensity at Γ, by the Born charges of cells 1, 2, 3, 5 and 6"], "by_wavenumber_per_cm": {"0 to 20": [2.6, 0.458, 12.0, 0.46, 0.2], "20 to 40": [8.2, 0.286, 23.5, 0.48, 0.7], "40 to 60": [9.9, 0.205, 20.3, 0.46, 1.6], "60 to 80": [10.1, 0.15, 15.1, 0.44, 2.1], "80 to 100": [9.6, 0.114, 10.8, 0.43, 2.9], "100 to 120": [8.3, 0.081, 6.6, 0.37, 2.8], "120 to 140": [5.2, 0.05, 2.5, 0.25, 2.2], "140 to 160": [2.7, 0.019, 0.5, 0.15, 1.8], "160 to 180": [1.2, 0.007, 0.1, 0.07, 2.1], "180 to 200": [3.7, 0.012, 0.4, 0.1, 4.1], "200 to 220": [5.8, 0.02, 1.0, 0.11, 13.7], "220 to 240": [9.0, 0.027, 2.2, 0.18, 22.6], "240 to 260": [10.0, 0.031, 2.8, 0.2, 18.6], "260 to 280": [7.1, 0.023, 1.4, 0.14, 11.2], "280 to 300": [4.7, 0.016, 0.6, 0.09, 9.2], "300 to 320": [1.7, 0.009, 0.1, 0.06, 4.2], "320 to 340": [0.1, 0.0, 0.0, 0.03, 0.0]}}, "dielectric_response": {"method": "Perturbation theory in r²SCAN+rVV10 by our DFT code, on one shifted k-point, with the ions' part from the harmonic modes at Γ. One soft mode can dominate that part in a cell, so these are medians over cells 1, 2, 3, 5 and 6.", "known_error": "These weren't checked against measurements, and defect levels in a quenched cell's gap can inflate them. In 99 chalcogenide cells the electronic constant was a median 6% above that of a method in VASP, and the static one 9%. In cells 2 and 3, the program warned that the k-points may be too few for this response.", "electronic_dielectric_constant": 7.59, "static_dielectric_constant": 10.7, "mean_born_charges_e": {"As": 0.92, "Ge": 2.37, "Se": -1.21}}, "run_times": ["r²SCAN+rVV10 relaxation, perturbation theory with a field and Allen–Feldman sums in our DFT code, 5 runs (98 to 102 atoms): 958 to 1,187 s each on 16 vCPUs (AMD EPYC).", "r²SCAN+rVV10 relaxation, perturbation theory and Allen–Feldman sums in our DFT code (102 atoms): 1,077 s on 16 vCPUs (AMD EPYC)."]}